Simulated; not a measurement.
{"material": "amorphous SiO₂/largely crystalline HfO₂ with an oxide layer of 75% Lu and 25% Ge", "family": "dipole layers between amorphous silica and largely crystalline hafnia", "design": {"dopant": "Ge", "codopant": "Lu", "share": 75}, "added_cations_1e14_per_cm2": {"Ge": 1.81, "Lu": 5.44}, "method": "Learned potentials made this structure. NEP89 quenched the two films, and PET-MAD relaxed them, and then, with every mass set to 25 u, melted the middle of the stack at 5000 K, held it at 3200 K for 4.5 ps, cooled it to 1400 K in 9 ps and then to 100 K, and relaxed it. r²SCAN at 500 eV (PAW, Γ point, dipole correction) then relaxed it for up to 12 steps, towards 0.12 eV/Å. Atoms tagged 0 stayed where the potentials put them, and those tagged 2 moved as one body. The undoped stacks' and crystalline oxides' values were calculated beforehand in the DFT code, with the same PAW files. A threshold shift is the vacuum step of a blank, which is the same stack with a layer of HfO₂, less this stack's.", "check_against_measurements": "This method missed its check: for six elements, differences between mean shifts were 0.32 V off, where 0.25 was allowed and predicting no change gives 0.44. That supports a large change's direction, and not its size. The other quantities are unchecked. No measured shift was compared for Ge. No measured shift was compared for Lu.", "limits": "There is no silicon channel, gate metal or fixed charge, and the layer was put at the interface by hand. The potentials have no explicit long-range electrostatics. PET-MAD's energies favour large dipoles more than r²SCAN's do, so it probably exaggerates differences between layers. The slab's free faces can set its gap. The melt's height is fixed by an assumed volume for each oxide, which the added thickness mostly repeats.", "note": "This is one small glass. Its step scatters from glass to glass by 0.6 to 1.2 V, depending on the layer, so only the mean of many is a prediction. A state's shares are as the DFT code divides it among the atoms, and another division would give other shares.", "zero_of_the_shifts": "The blank only adds HfO₂ to HfO₂, which should shift nothing, yet its vacuum step lies 0.26 ± 0.05 V from that of the stack with no layer, for an unknown cause. So the zero of these shifts is unsure by about that much, and those from the blank were mostly more negative than the measured ones. This layer's mean shift is negative from the blank and positive from the stack with no layer, so the calculation doesn't show which way it moves a threshold.", "threshold_shift_of_all_cells_V": {"mean": -0.256, "standard_error": 0.082, "cells": 127, "mean_from_the_stack_with_no_layer": 0.015}, "r2SCAN": {"vacuum_step_hafnia_less_silica_eV": -0.3, "slab_gap_eV": 4.041, "highest_filled_state_shares": {"O": 0.93, "Si": 0.01, "Hf": 0.03, "Lu": 0.04, "Ge": 0.0}, "lowest_empty_state_shares": {"O": 0.64, "Si": 0.28, "Hf": 0.01, "Lu": 0.05, "Ge": 0.02}, "threshold_shift_V": -1.389, "largest_force_left_eV_per_angstrom": 0.096, "dopants": {"Ge": {"effective_coordination_number": 3.96, "oxygen_bond_angstrom": 1.754, "share_of_its_oxygens_on_Si": 0.57, "share_of_its_oxygens_on_Hf": 0.29}, "Lu": {"effective_coordination_number": 4.87, "oxygen_bond_angstrom": 2.208, "share_of_its_oxygens_on_Si": 0.5, "share_of_its_oxygens_on_Hf": 0.58}}, "Si_O_Si_bridges": 39, "oxygens_on_one_Si": 18, "O_O_bonds": 0}, "structure_from_the_learned_potentials": {"cell_angstrom": [10.5, 10.5, 29.0], "elements": "O O O O O O O O O Si O O Si Si O Si Si Si O O O O O O O Si O O O O O Si O O O O O O O O O O Si Si Si O Si O O O Si O O O Si Si O O Si Si Si O Si O Si Si O O Si O Si Si O Hf O O O O O O O Hf Hf O O O Hf Hf O Hf O O O Hf Hf O Hf O O O Hf O O O O O O Hf O O O O Hf O O Hf O Hf Hf O O O O Hf O Hf O O O O O Hf O Hf Hf O Hf Hf O Hf O Hf O O O Lu Ge Lu O Ge O O O Lu Lu O O O Lu O O Lu O O O", "tags": "100100010010101110101101110110001101111000110010000000101110111110110000222121121221112121122211111112121211212221111122122112111222221221222122111111111111111111111", "positions_angstrom": [[2.61, 1.641, 15.272], [7.977, 2.748, 6.845], [0.426, 9.484, 7.427], [9.757, 4.228, 13.583], [2.584, 2.646, 5.717], [4.185, 0.449, 6.178], [9.515, 9.741, 5.24], [1.795, 5.712, 9.947], [2.039, 4.202, 7.744], [7.746, 1.691, 8.04], [7.056, 8.219, 15.987], [6.371, 1.012, 7.584], [2.78, 1.122, 9.405], [0.568, 9.525, 5.801], [5.258, 8.173, 12.883], [5.273, 5.04, 9.708], [1.805, 5.902, 11.547], [9.56, 9.828, 8.215], [6.403, 1.723, 11.938], [1.297, 8.131, 5.303], [8.209, 6.592, 9.975], [2.685, 2.58, 10.183], [8.597, 4.931, 5.603], [6.68, 9.268, 10.191], [7.519, 2.256, 9.55], [0.33, 4.246, 12.442], [0.085, 3.268, 6.215], [1.728, 3.907, 18.055], [5.338, 6.197, 10.893], [8.351, 9.051, 7.459], [9.152, 0.88, 8.045], [5.559, 10.349, 6.836], [4.19, 3.702, 14.551], [9.513, 9.255, 16.082], [2.138, 6.81, 7.479], [4.25, 0.45, 9.719], [9.319, 9.146, 9.7], [7.405, 4.006, 11.785], [0.122, 5.806, 11.779], [9.245, 4.48, 8.187], [2.243, 1.184, 7.87], [7.773, 6.522, 7.554], [8.094, 8.282, 10.407], [2.998, 8.67, 15.406], [9.147, 3.828, 6.679], [1.614, 5.299, 5.421], [4.168, 2.15, 15.151], [8.038, 7.598, 5.218], [1.598, 0.23, 5.468], [6.657, 4.666, 8.814], [1.607, 3.85, 6.225], [4.051, 5.562, 8.737], [10.165, 6.702, 6.583], [6.602, 9.758, 5.697], [6.703, 2.86, 10.823], [1.216, 6.734, 6.144], [1.956, 4.604, 12.6], [2.974, 6.905, 11.989], [5.129, 9.535, 9.638], [2.69, 1.112, 6.3], [4.504, 7.44, 11.638], [1.49, 0.555, 10.312], [8.617, 7.77, 15.955], [4.205, 8.511, 10.451], [1.598, 1.93, 11.248], [8.066, 5.465, 8.735], [5.234, 3.575, 10.443], [4.824, 2.142, 16.595], [8.619, 6.443, 6.182], [5.19, 9.317, 8.068], [2.451, 5.576, 8.492], [8.099, 9.102, 5.848], [5.502, 3.892, 21.965], [4.032, 7.392, 23.352], [2.736, 2.146, 23.727], [6.979, 2.141, 20.089], [5.178, 9.142, 23.778], [6.847, 5.507, 20.154], [6.336, 5.568, 13.692], [8.031, 3.894, 21.775], [3.149, 7.098, 14.905], [6.618, 5.642, 22.256], [1.368, 2.145, 22.252], [1.267, 7.361, 18.206], [9.191, 7.039, 17.331], [9.361, 8.893, 19.323], [1.369, 9.144, 22.25], [0.271, 5.585, 18.029], [10.43, 2.142, 23.779], [0.372, 2.115, 18.397], [4.467, 8.916, 16.097], [2.737, 9.147, 23.725], [2.735, 5.648, 23.726], [4.032, 0.392, 23.355], [8.301, 3.886, 19.63], [4.633, 0.735, 18.995], [2.855, 4.048, 19.685], [9.33, 5.696, 19.573], [1.848, 2.15, 20.034], [7.006, 3.913, 18.028], [5.869, 2.105, 18.256], [2.782, 7.394, 21.768], [9.64, 3.769, 17.872], [5.177, 5.642, 23.778], [3.923, 5.912, 19.402], [7.986, 5.645, 23.731], [7.07, 0.438, 17.99], [6.174, 3.55, 13.559], [0.252, 3.895, 21.966], [6.931, 9.191, 20.103], [0.253, 7.394, 21.965], [10.43, 9.144, 23.778], [9.283, 7.394, 23.358], [1.672, 0.43, 18.09], [9.738, 0.473, 18.144], [2.617, 7.422, 19.687], [6.469, 7.26, 18.337], [0.384, 9.274, 17.812], [4.031, 3.891, 23.356], [8.032, 0.394, 21.773], [1.526, 9.175, 20.147], [7.988, 2.146, 23.733], [8.033, 7.393, 21.773], [5.594, 5.411, 18.376], [1.495, 5.588, 20.113], [6.619, 2.144, 22.258], [5.134, 1.391, 14.102], [9.543, 2.202, 19.902], [8.833, 6.819, 14.676], [2.782, 0.394, 21.769], [5.504, 0.394, 21.966], [9.284, 0.392, 23.356], [0.253, 0.394, 21.962], [1.367, 5.645, 22.252], [2.895, 0.192, 19.64], [5.178, 2.143, 23.782], [6.62, 9.143, 22.255], [8.298, 0.288, 19.596], [5.506, 7.393, 21.964], [9.282, 3.893, 23.359], [7.987, 9.146, 23.73], [8.068, 7.364, 19.578], [2.779, 3.894, 21.771], [10.429, 5.644, 23.78], [4.63, 3.568, 19.015], [2.834, 5.154, 15.59], [9.443, 0.313, 15.078], [9.328, 3.803, 15.631], [0.277, 0.15, 13.93], [1.954, 0.559, 14.043], [8.151, 8.105, 11.989], [7.97, 0.178, 14.214], [9.927, 1.791, 15.913], [6.298, 10.425, 13.113], [8.279, 6.099, 12.761], [4.73, 5.682, 16.57], [7.412, 3.315, 14.923], [3.853, 8.847, 19.093], [5.491, 7.111, 15.001], [2.93, 9.621, 14.047], [2.291, 1.54, 12.638], [5.648, 9.249, 17.94], [0.314, 2.91, 11.498], [1.703, 9.018, 16.269], [0.71, 5.194, 16.081]]}, "structure_after_r2SCAN": {"cell_angstrom": [10.5, 10.5, 29.0], "elements": "O O O O O O O O O Si O O Si Si O Si Si Si O O O O O O O Si O O O O O Si O O O O O O O O O O Si Si Si O Si O O O Si O O O Si Si O O Si Si Si O Si O Si Si O O Si O Si Si O Hf O O O O O O O Hf Hf O O O Hf Hf O Hf O O O Hf Hf O Hf O O O Hf O O O O O O Hf O O O O Hf O O Hf O Hf Hf O O O O Hf O Hf O O O O O Hf O Hf Hf O Hf Hf O Hf O Hf O O O Lu Ge Lu O Ge O O O Lu Lu O O O Lu O O Lu O O O", "tags": "100100010010101110101101110110001101111000110010000000101110111110110000222121121221112121122211111112121211212221111122122112111222221221222122111111111111111111111", "positions_angstrom": [[2.466, 1.015, 15.118], [7.977, 2.748, 6.845], [0.426, 9.484, 7.427], [9.553, 3.916, 13.425], [2.584, 2.646, 5.717], [4.185, 0.449, 6.178], [9.515, 9.741, 5.24], [1.718, 5.59, 9.911], [2.039, 4.202, 7.744], [7.746, 1.691, 8.04], [6.819, 7.698, 15.846], [6.371, 1.012, 7.584], [2.693, 1.003, 9.417], [0.568, 9.525, 5.801], [5.182, 7.854, 12.843], [5.255, 4.934, 9.664], [1.7, 5.69, 11.522], [9.56, 9.828, 8.215], [6.326, 1.639, 11.917], [1.297, 8.131, 5.303], [8.197, 6.581, 9.98], [2.6, 2.38, 10.307], [8.597, 4.931, 5.603], [6.595, 9.24, 10.242], [7.524, 2.193, 9.549], [0.151, 4.037, 12.329], [0.085, 3.268, 6.215], [1.495, 3.199, 17.8], [5.351, 6.028, 10.884], [8.351, 9.051, 7.459], [9.152, 0.88, 8.045], [5.559, 10.349, 6.836], [4.092, 2.969, 14.22], [9.275, 8.672, 15.992], [2.138, 6.81, 7.479], [4.126, 0.292, 9.761], [9.258, 9.141, 9.704], [7.33, 3.92, 11.655], [0.017, 5.613, 11.71], [9.245, 4.48, 8.187], [2.243, 1.184, 7.87], [7.773, 6.522, 7.554], [8.05, 8.261, 10.41], [2.683, 8.081, 15.164], [9.147, 3.828, 6.679], [1.614, 5.299, 5.421], [4.047, 1.389, 14.804], [8.038, 7.598, 5.218], [1.598, 0.23, 5.468], [6.657, 4.666, 8.814], [1.607, 3.85, 6.225], [4.051, 5.562, 8.737], [10.165, 6.702, 6.583], [6.602, 9.758, 5.697], [6.629, 2.749, 10.774], [1.216, 6.734, 6.144], [1.796, 4.372, 12.585], [2.92, 6.647, 11.903], [5.043, 9.428, 9.641], [2.69, 1.112, 6.3], [4.426, 7.218, 11.578], [1.319, 0.399, 10.152], [8.38, 7.241, 15.827], [4.172, 8.307, 10.385], [1.373, 1.701, 11.192], [8.066, 5.465, 8.735], [5.171, 3.424, 10.284], [4.853, 1.402, 16.171], [8.619, 6.443, 6.182], [5.19, 9.317, 8.068], [2.451, 5.576, 8.492], [8.099, 9.102, 5.848], [5.292, 3.174, 21.659], [3.822, 6.675, 23.046], [2.526, 1.428, 23.421], [6.76, 1.442, 19.794], [4.968, 8.424, 23.472], [6.619, 4.796, 19.845], [6.162, 5.229, 13.596], [7.821, 3.176, 21.469], [2.884, 6.519, 14.653], [6.408, 4.924, 21.95], [1.158, 1.427, 21.946], [1.114, 6.649, 17.909], [8.884, 6.369, 17.143], [9.138, 8.187, 19.108], [1.159, 8.426, 21.944], [0.103, 4.894, 17.864], [10.22, 1.424, 23.473], [0.162, 1.438, 18.104], [4.116, 8.322, 15.929], [2.527, 8.429, 23.419], [2.525, 4.93, 23.42], [3.822, -0.326, 23.049], [8.082, 3.199, 19.346], [4.441, 0.041, 18.636], [2.66, 3.318, 19.389], [9.127, 5.01, 19.344], [1.655, 1.442, 19.76], [6.801, 3.228, 17.732], [5.709, 1.411, 17.926], [2.572, 6.676, 21.462], [9.425, 3.14, 17.635], [4.967, 4.924, 23.472], [3.722, 5.178, 19.138], [7.776, 4.927, 23.426], [6.925, -0.24, 17.704], [6.045, 3.25, 13.456], [0.042, 3.177, 21.66], [6.696, 8.484, 19.787], [0.043, 6.677, 21.659], [10.22, 8.426, 23.472], [9.073, 6.676, 23.052], [1.513, -0.227, 17.812], [9.583, -0.237, 17.962], [2.458, 6.712, 19.392], [6.19, 6.542, 18.044], [0.249, 8.602, 17.696], [3.821, 3.174, 23.05], [7.822, -0.324, 21.467], [1.302, 8.479, 19.795], [7.778, 1.428, 23.427], [7.823, 6.675, 21.468], [5.362, 4.695, 18.058], [1.285, 4.877, 19.803], [6.409, 1.426, 21.952], [4.76, 0.444, 13.732], [9.333, 1.541, 19.618], [8.678, 6.452, 14.47], [2.572, -0.324, 21.463], [5.294, -0.324, 21.66], [9.074, -0.325, 23.05], [0.043, -0.324, 21.656], [1.157, 4.928, 21.946], [2.723, -0.488, 19.348], [4.968, 1.425, 23.476], [6.41, 8.426, 21.949], [8.098, -0.411, 19.331], [5.296, 6.675, 21.658], [9.072, 3.175, 23.053], [7.777, 8.428, 23.424], [7.836, 6.65, 19.252], [2.569, 3.176, 21.465], [10.219, 4.926, 23.474], [4.39, 2.838, 18.623], [2.585, 4.51, 15.17], [9.262, -0.274, 15.038], [9.21, 3.214, 15.44], [0.01, -0.452, 13.813], [1.681, -0.004, 13.91], [8.007, 8.076, 11.99], [7.764, -0.186, 14.23], [9.859, 1.198, 15.839], [6.338, 9.943, 12.844], [8.036, 5.897, 12.602], [4.453, 5.007, 16.26], [7.261, 2.848, 14.783], [3.682, 8.159, 18.896], [5.208, 6.639, 14.916], [2.577, 9.01, 13.79], [1.822, 1.191, 12.624], [5.459, 8.607, 17.712], [0.15, 2.771, 11.298], [1.379, 8.388, 16.015], [0.535, 4.538, 15.855]]}, "run_times": ["melt and quench of 2 cells with the learned potential PET-MAD, 64 runs (165 atoms): 2,014 to 6,081 s each on 4 vCPUs (AMD EPYC, Intel Xeon).", "r²SCAN relaxation, 128 runs (165 atoms): 111 to 1,196 s each on 16 vCPUs (AMD EPYC, Intel Xeon).", "HSE06 single point, 4 runs (165 atoms): 721 to 975 s each on 16 vCPUs (AMD EPYC, Intel Xeon)."]}